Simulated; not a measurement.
{"formula": "DyNi2B2C", "space_group": "I4/mmm", "property": "Bader charges", "method": {"name": "r²SCAN, with Bader's analysis of the density", "program": "our DFT code", "known_error": "In our tests on ten compounds of lanthanides with 4f in the core, our DFT code's charge on the lanthanide was 0.03 to 0.08 e higher than VASP's, and no other element's differed by more."}, "notes": ["A Bader charge is not an oxidation state: in a salt it's usually smaller, and in an alloy it also counts how the atoms share the space.", "Our own script averages the atoms' charges, and gives any maximum of the density on a bond between two like atoms of a non-metal or metalloid to those atoms.", "Electrons between the atoms, as in an electride, count as an atom's unless the density has a maximum there.", "The remaining notes are on the crystal's structure and ground state.", "Dy is calculated as trivalent, with its 4f electrons held in the core, so their moment and levels are left out. Its PAW file is pslibrary's, regenerated with an added f projector that was set by agreement with VASP."], "values": {"mean_charges_e": {"Dy": 1.77, "Ni": -0.13, "B": 0.48, "C": -2.47}, "mean_basin_volumes_Å3": {"Dy": 14.1, "Ni": 11.8, "B": 6.5, "C": 13.6}}, "structure": {"cell": {"a": 3.52, "c": 10.36}, "sites": [["Dy", "2a", 0, 0, 0], ["Ni", "4d", 0, 0.5, 0.25], ["B", "4e", 0, 0, 0.356], ["C", "2b", 0, 0, 0.5]], "relaxed_in": "r²SCAN", "starting_structure": "a calculated one from the Materials Project"}, "ground_state": {"method": "r²SCAN", "program": "our DFT code", "energy_above_hull_meV_per_atom": 0, "magnetic_order_without_4f_moments": "none"}, "run_times": {"this_property": ["Our DFT code, r²SCAN single point with Bader charges (6 atoms, 1,600 k-points): 18 s on 4 vCPUs (AMD EPYC)."]}}